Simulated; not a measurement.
{"formula": "Ag2PdCl2F2", "space_group": "Cmce", "property": "spin–orbit splittings at the band edges", "method": {"name": "r²SCAN with spin–orbit coupling", "program": "dft", "known_error": "In our tests on 11 semiconductors with no atom heavier than tellurium, r²SCAN's split-off energies were typically 5% under the measured ones (in Carrier and Wei, arXiv:cond-mat/0403409), while its gaps are usually too narrow, and its spin splittings have had only one test against measurement (Sakano et al., arXiv:1205.3005)."}, "notes": ["The bands, and so the gap, were made self-consistent with spin–orbit coupling, with no atom moved.", "The crystal has an inversion, which with time reversal keeps every level twofold, so no band's spins are split.", "Coordinates of k are in the reciprocal axes of the conventional cell.", "The remaining notes are on the crystal's structure and ground state.", "r²SCAN puts Cu's and Ag's filled d levels too high, so such a compound's gap is typically 1 to 2 eV too narrow, and can close."], "structure": {"cell": {"a": 8.438, "b": 7.749, "c": 8.235}, "sites": [["Ag", "8e", 0.25, 0.2155, 0.25], ["Pd", "4a", 0, 0, 0], ["Cl", "8d", 0.274, 0, 0], ["F", "8f", 0, 0.1658, 0.8192]], "relaxed_in": "r²SCAN", "starting_structure": "a calculated one, made by putting other elements into a structure from the Materials Project or the Crystallography Open Database and relaxing it with the learned potential PET-OMat"}, "values": {"r²SCAN_gap_without_the_coupling_eV": 1.06, "r²SCAN_gap_with_the_coupling_eV": 1.05, "valence_top_at": "Γ", "conduction_bottom_at": "near k = (0, 0.67, 0)", "valence_spin_splitting_meV": 0, "valence_spin_splitting_coefficient_α_eV_Å": 0, "conduction_spin_splitting_meV": 0, "conduction_spin_splitting_coefficient_α_eV_Å": 0}, "ground_state": {"method": "r²SCAN", "program": "dft", "energy_above_hull_meV_per_atom": 7, "magnetic_order": "none"}, "notes_on_the_results": {"notes": ["Without the coupling, neither edge is a threefold level that lies clear of the other bands, so no split-off energy is given."]}, "run_times": {"this_property": ["r²SCAN+SOC single point with band energies (14 atoms, 32 k-points, with a search for the band edges over many further k-points): 14 s on 16 vCPUs (AMD EPYC)."]}}